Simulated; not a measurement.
{"title": "Hydrogen abstraction by a radical, on θ-TaN(0001), with a full layer of NH in the places of the next N: first Ta(NtBu)(NEt₂)₃ binds at N–H and loses NEt₂ as HNEt₂; and in this step the radical H takes a hydrogen from the grafted group's NEt₂", "sort": "hydrogen abstraction by a radical", "process": "Steps of this sort occur in a plasma's half-cycle of atomic layer deposition. These molecules and this surface are one of many combinations that were calculated for comparison, and need not be a working process.", "equation": "N–Ta(NtBu)(NEt₂)₂* + H → N–Ta(NtBu)(NEt₂)(NEtCHMe)* + H₂", "notation": "A star marks what is bound to the surface. The atoms before a grafted atom count the surface's hydrogens that its ligands have taken, and it may be bonded to more. NtBu is tert-butylimido and NEt₂ is diethylamido.", "surface": "θ-TaN(0001), with a full layer of NH in the places of the next N, carrying the product of N–H* + Ta(NtBu)(NEt₂)₃ → N–Ta(NtBu)(NEt₂)₂* + HNEt₂. Its Ta atom is bonded to one N of the face's own", "molecules": ["Ta(NtBu)(NEt₂)₃, (tert-butylimido)tris(diethylamido)tantalum (TBTDET)", "H, hydrogen atom"], "series": [{"series": "on several surfaces: first Ta(NtBu)(NEt₂)₃ binds at X–H and loses NEt₂ as HNEt₂; and in this step the radical H takes a hydrogen from the grafted group's NEt₂", "what_changes": "the surface", "here": "θ-TaN(0001), with a full layer of NH in the places of the next N"}, {"series": "on θ-TaN(0001), with a full layer of NH in the places of the next N: first Ta(NtBu)(NEt₂)₃ binds at N–H and loses NEt₂ as HNEt₂; and in this step the radical R takes a hydrogen from the grafted group's NEt₂", "what_changes": "the radical R", "here": "H"}], "method": {"slab": "The slab was cut from the bulk crystal, with 7 atomic layers, and Ta outermost on both sides. The lowest 3 are held at the bulk's places. The cell has r²SCAN+rVV10's own lattice constants. θ-TaN has the structure of WC, and isn't the usual hexagonal phase, ε. Barrier films are mostly cubic or amorphous. The full, ordered layer is an idealised ending. For this record DFT relaxed all but the 36 held atoms of the slab's 152 (Ta₄₉C₁₂H₄₀N₅₁), in a periodic cell of 10.15 by 10.15 Å at 120° (0.89 nm²) that is 30 Å high.", "dft": "Plane-wave PAW DFT in our DFT code, with a cutoff of 510 eV (around which the plane waves fade out), a 3×3 mesh of k-points shifted from Γ by 0.5 and 0.5 of a step, Gaussian smearing of 0.2 eV and a dipole correction. Each gas is one molecule in a box, at the same cutoff. Structures were converged on r²SCAN+rVV10's own forces, to 0.03 eV/Å unless a doubt says otherwise, by our optimiser, in which a learned potential only chooses the next point. Each energy is then a single point with a search for lower electronic states, magnetic ones included. The values in rev-vdW-DF2 and RPBE are such single points on r²SCAN+rVV10's structures, and not those methods' own minima or saddles. RPBE has no dispersion term, so can put a state that dispersion binds, as it does a large adsorbed molecule, far too high.", "search": "The radical was set down by rule at the 2 most open sites, and the path was sought in DFT from there, with no wider search. Another path, or another reaction altogether, may exist.", "zero_point_terms": "They are harmonic, from the vibrations of 9 atoms at and around the reacting bonds, with all the others held. Each is for r²SCAN+rVV10's own states, and needn't suit a method whose value is between others.", "warnings": "The optimiser's points go through the program's interface for dynamics, which can warn of a trajectory's energy whenever the search jumps to an unrelated structure. A real change of electronic state at a given structure shows against its single point, and is then listed as a doubt."}, "known_errors": ["This sort of step hasn't been checked against measurements. Where 17 of our saddles' energies from the gas were set against experiments, mostly for small molecules on silicon and metals, r²SCAN+rVV10 was off by 0.38 eV on average (70% of their mean size), and too low in 16. On the same structures the error was 0.30 eV (55%) in rev-vdW-DF2, 0.28 eV (51%) in RPBE.", "On our structures, mostly of non-metals, VASP's single points repeated 133 of r²SCAN+rVV10's barriers to 0.008 eV on average (1% of their mean size), and 159 reaction energies to 0.012 eV (1%). A finer k-mesh moved such values by under 0.01 eV on average (under 1%), and by 0.17 eV at most.", "Energies are electronic ones, extrapolated to no smearing, with no zero-point, thermal or entropy terms and no spin–orbit coupling. They hold for this slab and coverage, and the slab's size wasn't varied for this case."], "doubts": ["Some of these results are doubtful; see the notes after them."], "reacting_bonds": {"site_and_mechanism": "from a CH₂ bonded to one C and one N", "bonds_to_form": ["H153–H131"], "bonds_to_break": ["C124–H131"]}, "outcome": "No barrier was found along this path. DFT followed it downhill to the reacted state. It starts 0.09 eV below the reactants apart, with the gas's nearest atom 2.0 Å from one of the surface's. The path's largest rise is from the path's end to the products apart.", "values": [{"quantity": "barrier from the path's start to its end", "definition": "No saddle was found, in r²SCAN+rVV10. The other methods didn't test that.", "eV": {"r²SCAN+rVV10": 0.0}}, {"quantity": "largest rise", "definition": "Each method's own largest rise from one state to a later one, between the reactants and the products, among the states that it calculated. In r²SCAN+rVV10 it's from the path's end to the products apart.", "eV": {"r²SCAN+rVV10": 0.05, "rev-vdW-DF2": 0.04, "RPBE": 0.0}, "agreement": "The slab's 2 methods with dispersion span 0.01 eV.", "zero_point_term_to_add_eV": {"r²SCAN+rVV10": -0.05}}, {"quantity": "reaction energy", "definition": "The energy of the products apart less that of the reactants apart. It's negative where the step releases energy. The surface after was relaxed from this path's end, and may not be in its lowest form.", "eV": {"r²SCAN+rVV10": -0.85, "rev-vdW-DF2": -1.05, "RPBE": -0.99}, "agreement": "The slab's 2 methods with dispersion agree on the sign, and span 0.20 eV, or 24% of r²SCAN+rVV10's value. RPBE, without dispersion, has the same sign as r²SCAN+rVV10.", "zero_point_term_to_add_eV": {"r²SCAN+rVV10": -0.09}}, {"quantity": "reaction energy to the lowest product found", "definition": "The same equation's energy, to the lowest product of a separate search over sites and conformers, which was built by rule and relaxed by DFT. No path to that product was calculated. Its route or site, before it relaxed: from a CH₂ bonded to one C and one N. In it C126 is bonded to H134, N125 and C127.", "eV": null, "withheld_because": ["That product isn't the equation's radical. It has relaxed to an imine, with its electron in the metal, and its Ta bonded to two more of the face's NH."]}, {"quantity": "reaction energy before anything leaves", "definition": "The energy of the path's end less that of the reactants apart.", "eV": {"r²SCAN+rVV10": -0.9, "rev-vdW-DF2": -1.08, "RPBE": -0.92}, "agreement": "The slab's 2 methods with dispersion agree on the sign, and span 0.18 eV, or 20% of r²SCAN+rVV10's value. RPBE, without dispersion, has the same sign as r²SCAN+rVV10.", "zero_point_term_to_add_eV": {"r²SCAN+rVV10": -0.04}}, {"quantity": "desorption energy of what leaves", "definition": "The energy of the products apart less that of the path's end. It includes the surface's relaxation afterwards, and no barrier to it was searched for.", "eV": {"r²SCAN+rVV10": 0.05, "rev-vdW-DF2": 0.04, "RPBE": -0.07}, "agreement": "The slab's 2 methods with dispersion agree on the sign, and span 0.01 eV. RPBE, without dispersion, has the opposite sign to r²SCAN+rVV10.", "zero_point_term_to_add_eV": {"r²SCAN+rVV10": -0.05}}], "notes": ["rev-vdW-DF2's values are less sure, since the program warned of the surface after the step (unconfirmed state).", "In rev-vdW-DF2 the atoms' moments differ much from r²SCAN+rVV10's in the surface before the step, the path's end and the surface after the step.", "RPBE's values are less sure, since the program warned of the surface after the step (unconfirmed state).", "In RPBE the atoms' moments differ much from r²SCAN+rVV10's in the surface before the step, the path's end and the surface after the step."], "states": {"about": "All of these are r²SCAN+rVV10's, unless a key names another method. An atom's number is its place in the cell, and a bonded neighbour is any atom within about 1.3 times the sum of the covalent radii, which at a saddle can be a mere contact. Energies count from the surface before the step, with any arriving gas far away. Stiff vibrations are the harmonic ones above 1300 cm⁻¹, of the atoms around the reacting bonds alone. Atoms' moments are Hirshfeld's. Where a molecule has no bound empty level, its LUMO is a state of its box. The dipole is the whole cell's, and is positive where its positive end is on top.", "in_order": [{"state": "the surface before the step", "is": "a minimum", "lengths_Å": {"C124–H131": 1.1}, "bonded_neighbours_Å": {"C124": "H132 1.09, H131 1.10, N125 1.47, C123 1.53", "H131": "C124 1.10"}, "bader_charges_e": {"C124": 0.4, "H131": -0.03}, "moments_muB": {"cell": 0.07, "C124": 0.0, "H131": 0.0}, "work_function_eV": 2.97, "dipole_e_Å": 1.12}, {"state": "the arriving gas", "is": "an atom of H", "bonded_neighbours_Å": {"H153": "none"}, "bader_charges_e": {"H153": 0.0}, "moments_muB": {"molecule": 1.0, "H153": 1.0}}, {"state": "the path's start", "is": "no minimum, but the point from which DFT's free relaxation began, as a rule placed it", "energy_eV": -0.09, "lengths_Å": {"H153–H131": 1.99, "C124–H131": 1.1}}, {"state": "the path's end", "is": "a minimum", "energy_eV": -0.9, "lengths_Å": {"H153–H131": 0.74, "C124–H131": 2.92}, "bonded_neighbours_Å": {"C124": "H132 1.08, N125 1.35, C123 1.48", "H131": "H153 0.74", "H153": "H131 0.74"}, "bader_charges_e": {"C124": 0.46, "H131": 0.01, "H153": -0.01}, "moments_muB": {"cell": 1.23, "C124": 0.32, "H131": 0.01, "H153": 0.0}, "work_function_eV": 2.65, "dipole_e_Å": 1.28}, {"state": "the surface after the step", "is": "a minimum", "stiff_vibrations_per_cm": [1377, 1430, 1459, 1480, 2940, 3043, 3101, 3175], "bonded_neighbours_Å": {"C124": "H132 1.08, N125 1.35, C123 1.48"}, "bader_charges_e": {"C124": 0.48}, "moments_muB": {"cell": -1.22, "C124": -0.3}, "work_function_eV": 2.58, "dipole_e_Å": 1.31}, {"state": "the leaving gas", "is": "a molecule of H₂", "lengths_Å": {"H153–H131": 0.74}, "stiff_vibrations_per_cm": [4432], "bonded_neighbours_Å": {"H131": "H153 0.74", "H153": "H131 0.74"}, "bader_charges_e": {"H131": 0.0, "H153": 0.0}, "homo_lumo_gap_eV": {"r²SCAN+rVV10": 10.91}}]}, "structures": {"about": "Positions in Å of the reacting groups and the atoms that hold them, with the vacuum along +z. The slab is periodic in its plane, so two bonded atoms may be printed a cell apart. The minima and saddles are r²SCAN+rVV10's.", "the path's start": "C123 -5.04 8.14 19.28; C124 -3.78 7.40 19.71; N125 -3.46 6.21 18.92; H131 -3.87 7.14 20.78; H132 -2.93 8.08 19.64; H153 -4.06 6.82 22.73", "the path's end": "C123 -5.44 8.12 19.15; C124 -4.07 7.61 18.91; N125 -3.70 6.32 18.81; H131 -3.68 8.69 21.60; H132 -3.27 8.33 18.75; H153 -3.93 8.98 22.24"}, "notes_on_the_results": {"doubts": ["The program warned of the electronic state or energy of the lowest product (unconfirmed state).", "This path's product lies 1.3 eV above the lowest that was found in r²SCAN+rVV10, so the rise to it is this path's alone, and the step's may be far lower.", "The single point of the surface before the step has a force of 0.08 eV/Å, where the run that made its structure had 0.01.", "The program warned of the electronic state or energy of the surface before the step (changed order, unconfirmed state).", "The program warned of the electronic state or energy of the path's end (unconfirmed state).", "The program warned of the electronic state or energy of the surface after the step (changed order, unconfirmed state)."]}, "run_times": ["search for the lowest product with the learned potential PET-MAD and D3(BJ), 2 runs (153 to 168 atoms): 655 to 1,272 s each on 16 vCPUs (AMD EPYC).", "first guesses at the step's saddles with the learned potential PET-MAD and D3(BJ) (168 atoms): 547 s on 16 vCPUs (Intel Xeon).", "relaxations with a learned potential, and not DFT (152 atoms): 71 s on one shared H100.", "checks of the proposed structures with the learned potential PET-MAD and D3(BJ) (168 atoms): 108 s on 8 vCPUs (AMD EPYC).", "r²SCAN+rVV10 relaxation in our DFT code, with the learned potential PET-MAD choosing the steps (108 atoms): 159 s on 16 vCPUs (AMD EPYC).", "r²SCAN+rVV10 single point in our DFT code, with a search for lower electronic states (108 atoms): 7,406 s on 16 vCPUs (AMD EPYC).", "r²SCAN+rVV10 relaxation of a molecule in our DFT code, with the learned potential PET-MAD choosing the steps (60 atoms): 490 s on 16 vCPUs (AMD EPYC).", "r²SCAN+rVV10 single point of a molecule in our DFT code, with a search for lower electronic states (60 atoms): 112 s on 16 vCPUs (AMD EPYC).", "r²SCAN+rVV10 relaxation in our DFT code, with the learned potential PET-MAD choosing the steps, 10 runs (151 to 152 atoms): 3,169 to 14,634 s each on 32 vCPUs (AMD EPYC, Intel Xeon).", "r²SCAN+rVV10 single point in our DFT code, with a search for lower electronic states, 12 runs (151 to 153 atoms): 2,500 to 10,058 s each on 32 vCPUs (AMD EPYC, Intel Xeon, Intel Xeon 6975P-C).", "r²SCAN+rVV10 relaxation of a molecule in our DFT code, with the learned potential PET-MAD choosing the steps, 2 runs (1 to 2 atoms): 35 to 39 s each on 8 vCPUs (AMD EPYC, Intel Xeon).", "r²SCAN+rVV10 single point of a molecule in our DFT code, with a search for lower electronic states, 2 runs (1 to 2 atoms): 34 to 57 s each on 8 vCPUs (AMD EPYC, Intel Xeon).", "r²SCAN+rVV10 search for saddles and their ends in our DFT code, with the learned potential PET-MAD choosing the steps (153 atoms): 18,682 s on 32 vCPUs (AMD EPYC).", "rev-vdW-DF2 single point in our DFT code, with a search for lower electronic states, 2 runs (151 to 152 atoms): 327 to 334 s each on 32 vCPUs (AMD EPYC).", "RPBE single point in our DFT code, with a search for lower electronic states, 2 runs (151 to 152 atoms): 996 to 1,299 s each on 32 vCPUs (Intel Xeon).", "rev-vdW-DF2 single point of a molecule in our DFT code, with a search for lower electronic states, 2 runs (1 to 2 atoms): 10 s each on 8 vCPUs (AMD EPYC).", "RPBE single point of a molecule in our DFT code, with a search for lower electronic states, 2 runs (1 to 2 atoms): 5 to 7 s each on 8 vCPUs (AMD EPYC).", "rev-vdW-DF2 single points on 2 structures in our DFT code, with a search for lower electronic states (153 atoms): 1,499 s on 32 vCPUs (AMD EPYC).", "RPBE single points on 2 structures in our DFT code, with a search for lower electronic states (153 atoms): 2,056 s on 32 vCPUs (Intel Xeon).", "r²SCAN+rVV10 force constants by finite differences in our DFT code, 3 runs (151 to 153 atoms): 4,170 to 11,048 s each on 32 vCPUs (AMD EPYC, Intel Xeon).", "r²SCAN+rVV10 force constants by finite differences in our DFT code, 2 runs (1 to 2 atoms): 19 to 24 s each on 8 vCPUs (AMD EPYC)."]}